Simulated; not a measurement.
{"formula": "Sc2Se3", "space_group": "R-3", "property": "orbital make-up of the electronic states", "method": {"name": "r²SCAN, with Löwdin's projections of the states", "program": "our DFT code", "known_error": "In our tests on 61 crystals, our DFT code and VASP agreed within 0.05 eV on a centre and 1 point on a share nine times in ten, but another choice of orbitals often changes a share by 10 to 60% of itself, and typically moves a centre by 0.1 eV, or by 0.3 for an early metal's d and 0.7 for a metal's p."}, "notes": ["Our DFT code projects the states on free atoms' orbitals, made orthogonal by Löwdin's method, and our own script averages over energy, so counts and shares are approximate.", "A shell's centre is the mean energy of the middle 80% of its filled states, over all its element's atoms, and its marks are the means around their 10% and 90% points. Its count includes its share of the bonds, so a formally empty shell has one too.", "Energies are from the valence-band top, and states are counted down to −17 eV. A shell may have gaps between its marks, so its centre is a mean and needn't be a level. Weight in a distant band can pull a mark far out, and the centre too.", "The shares of the highest filled and the lowest empty state are means over any states that are degenerate with them. Those within 0.3 eV can differ, since a flatter band nearby can outweigh that state.", "The rest of the states lies in shells that aren't named, such as most elements' outer s, or in no orbital, as between the atoms. Most metals' empty p shells aren't projected on, so their neighbours' counts and shares take in part of that weight.", "The d shell of Sc is wide enough to take in part of the neighbours' states, so its weight in the filled states can be too high.", "These states are calculated without spin–orbit coupling, which would split Se 4p.", "The remaining notes are on the crystal's structure and ground state.", "The gap in r²SCAN is typically 20 to 30% too narrow, by our tests."], "caution": "The crystal's structure or ground state is in some doubt; see the notes after the results.", "structure": {"cell": {"a": 6.688, "c": 19.092}, "sites": [["Sc", "3a", 0, 0, 0], ["Sc", "3b", 0, 0, 0.5], ["Sc", "6c", 0, 0, 0.1778], ["Se", "18f", 0.0086, 0.3516, 0.7531]], "relaxed_in": "r²SCAN", "starting_structure": "a calculated one from the Open Quantum Materials Database"}, "values": {"filled_shells": {"Sc 3d": {"electrons_per_atom": 1.6, "centre_eV": null, "lower_mark_eV": null, "upper_mark_eV": -1.2}, "Se 4p": {"electrons_per_atom": 4.7, "centre_eV": -2.3, "lower_mark_eV": -3.8, "upper_mark_eV": -0.9}}, "shares_within_0.3_eV_of_the_valence_band_top_percent": {"Se 4p": 93, "Sc 3d": 6, "the rest": 2}, "shares_within_0.3_eV_of_the_conduction_band_bottom_percent": {"Sc 3d": 88, "Se 4p": 8, "the rest": 4}, "shares_of_the_highest_filled_state_percent": {"Se 4p": 98, "Sc 3d": 1, "the rest": 1}, "shares_of_the_lowest_empty_state_percent": {"Sc 3d": 89, "Se 4p": 7, "the rest": 4}}, "ground_state": {"method": "r²SCAN", "program": "our DFT code", "energy_above_hull_meV_per_atom": 18, "magnetic_order": "none"}, "notes_on_the_results": {"notes": ["Part of Sc 3d lies far down, among the s bands, which pull its lower mark down to −8.3 eV, and can pull its centre too, which comes out at −2.52 eV, so neither is given as a value.", "The remaining notes are on the crystal's structure and ground state.", "The crystal lies 18 meV per atom above another structure of this formula, one from the Materials Project in space group Fddd."]}, "run_times": {"this_property": ["Our DFT code, r²SCAN single point with density of states (10 atoms, 5×5×5 k-mesh, 10×10×10 k-mesh for the density of states): 20 s on 16 vCPUs (AMD EPYC)."]}}